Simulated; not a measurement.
{"formula": "Ca3BiP", "space_group": "Pnma", "property": "Seebeck coefficient against doping and temperature", "of": {"carriers": "electrons"}, "method": {"name": "Boltzmann equation at a constant relaxation time, on r²SCAN's bands with spin–orbit coupling and without rVV10", "program": "The DFT code and BoltzTraP2 26.3.1", "known_error": "In our only tests with gaps over 1 eV in r²SCAN, on three oxides and TiCoSb, whose gaps reach 2.2 eV, it fell short of all 14 measured coefficients, typically by a third. Our checks add no k-points between the lines that a note describes, so a value can occasionally be off by several times what they show, above all where many bands cross near an edge, as in a supercell."}, "notes": ["Each mass is that of one parabolic band with as many electrons and the same conductivity or Seebeck coefficient.", "The values without an axis are for grains of all orientations side by side.", "While one sign of carrier conducts, the coefficient depends on how the relaxation time changes with energy, and not on its length. The second set of values has scattering in proportion to the density of states, which in doped crystals missed measurements by more, nearly always falling short, and sometimes had the wrong sign.", "The highest power factor is sought among the dopings of 10¹⁷ to 10²¹ per cm³ that give the coefficient the carriers' own sign, and leave the Fermi level within 0.5 eV of the gap.", "Doping only moves the Fermi level in the static crystal's bands, which is crude at 10²¹ per cm³. Phonon drag and polarons are left out, and whether the crystal can be so doped or so heated isn't calculated.", "The remaining notes are on the crystal's structure and ground state.", "Without spin–orbit coupling, the gap in r²SCAN+rVV10 of a compound of Pb, Bi or Po can be far wider than the real one, as it is in PbTe and Bi₂Te₃.", "With spin–orbit coupling a gap in r²SCAN+rVV10 is usually too narrow, so it needn't be nearer the real one than the gap without."], "values": {"net_doping_per_cm3": [1e+18, 1e+19, 1e+20, 1e+21], "seebeck_coefficient_microvolt_per_K": {"300 K": [-441, -261, -113, -41], "600 K": [-571, -375, -196, -78], "900 K": [-636, -448, -259, -110]}, "seebeck_coefficient_with_scattering_by_density_of_states_microvolt_per_K": {"300 K": [-291, -119, -52, 4], "600 K": [-444, -253, -102, 1], "900 K": [-521, -334, -155, -19]}, "seebeck_coefficient_by_axis_microvolt_per_K": {"a": {"300 K": [-443, -262, -112, -38], "600 K": [-568, -372, -191, -74], "900 K": [-633, -442, -253, -106]}, "b": {"300 K": [-428, -251, -114, -52], "600 K": [-577, -382, -209, -92], "900 K": [-642, -464, -277, -126]}, "c": {"300 K": [-446, -265, -114, -38], "600 K": [-572, -376, -195, -73], "900 K": [-637, -446, -256, -105]}}, "conductivity_over_relaxation_time_1e18_per_ohm_m_s": {"300 K": [0.057, 0.53, 4.4, 27], "600 K": [0.042, 0.41, 3.7, 24], "900 K": [0.032, 0.32, 3.0, 20]}, "conductivity_over_relaxation_time_by_axis_1e18_per_ohm_m_s": {"a": {"300 K": [0.078, 0.73, 6.0, 34], "600 K": [0.057, 0.56, 5.0, 30], "900 K": [0.043, 0.42, 3.9, 26]}, "b": {"300 K": [0.033, 0.29, 2.3, 19], "600 K": [0.023, 0.23, 2.1, 16], "900 K": [0.019, 0.18, 1.8, 14]}, "c": {"300 K": [0.062, 0.58, 4.9, 29], "600 K": [0.046, 0.45, 4.1, 26], "900 K": [0.035, 0.35, 3.3, 22]}}, "undoped_seebeck_coefficient_microvolt_per_K": {"600 K": -118, "900 K": -123}, "undoped_seebeck_coefficient_with_scattering_by_density_of_states_microvolt_per_K": {"600 K": null, "900 K": null}, "undoped_seebeck_coefficient_by_axis_microvolt_per_K": {"a": {"600 K": -284, "900 K": -210}, "b": {"600 K": 398, "900 K": 188}, "c": {"600 K": -454, "900 K": -312}}, "undoped_conductivity_over_relaxation_time_1e18_per_ohm_m_s": {"600 K": 6.2e-05, "900 K": 0.0046}, "undoped_conductivity_over_relaxation_time_by_axis_1e18_per_ohm_m_s": {"a": {"600 K": 7.3e-05, "900 K": 0.0055}, "b": {"600 K": 5.8e-05, "900 K": 0.0041}, "c": {"600 K": 5.3e-05, "900 K": 0.0042}}, "undoped_carriers_of_each_sign_per_cm3": {"600 K": 800000000000000.0, "900 K": 8.1e+16}, "fermi_level_above_the_conduction_band_bottom_eV": {"300 K": [-0.05, 0.01, 0.1, 0.31], "600 K": [-0.19, -0.07, 0.06, 0.28], "900 K": [-0.37, -0.19, 0.0, 0.24]}, "conductivity_mass_in_electron_masses": {"300 K": [0.49, 0.53, 0.64, 1.0], "600 K": [0.67, 0.68, 0.75, 1.2], "900 K": [0.88, 0.89, 0.94, 1.4]}, "seebeck_mass_in_electron_masses": {"300 K": [0.67, 0.74, 0.9, 1.4], "600 K": [0.91, 0.92, 1.0, 1.4], "900 K": [1.1, 1.1, 1.1, 1.3]}, "highest_power_factor_over_relaxation_time_1e10_W_per_m_K2_s": {"300 K": 5.7, "600 K": 16, "900 K": 27}, "doping_at_that_power_factor_per_cm3": {"300 K": 7e+19, "600 K": 3e+20, "900 K": 5e+20}, "seebeck_coefficient_at_that_power_factor_microvolt_per_K": {"300 K": -133, "600 K": -122, "900 K": -150}, "gap_of_these_bands_eV": 1.12}, "structure": {"cell": {"a": 7.785, "b": 10.643, "c": 7.479}, "sites": [["Ca", "4c", 0.0385, 0.25, 0.0992], ["Ca", "8d", 0.1986, 0.0506, 0.6961], ["Bi", "4c", 0.4391, 0.25, 0.9842], ["P", "4a", 0, 0, 0]], "relaxed_in": "r²SCAN+rVV10", "starting_structure": "a calculated one from the Open Quantum Materials Database"}, "ground_state": {"method": "r²SCAN+rVV10", "program": "dft", "energy_above_hull_meV_per_atom": 0, "magnetic_order": "none"}, "notes_on_the_results": {"notes": ["The bands have a gap of 1.12 eV, against a gap of 1.41 eV without spin–orbit coupling.", "Within 0.3 eV of their bottom, the conduction bands have minima at Γ (one valley), at Γ (one valley, 0.04 eV higher) and at Γ (one valley, 0.23 eV higher).", "The sums count the calculated bands' states within 1.2 eV of the band edges, with BoltzTraP2's limit on the Fermi function's argument (fd._FD_XMAX) set to 60. For the second set, our script finds the mean squared velocity at each energy in bins of 0.005 meV, on up to eight randomly shifted k-meshes.", "BoltzTraP2 interpolated the bands from 237 k-points that symmetry leaves distinct, and misses further points near the edges by about 1 meV. The crystal's lattice planes lie up to 10.6 Å apart, so each k-point near a band edge was put on a line of 12 across the zone, at right angles to those planes. As a check, the sums were repeated with lines of half as many, and with a Fourier series that is smoother from one line to the next, each time with other random shifts. That changes the given tables of Seebeck coefficients and conductivities by 4% or less, with a coefficient's size taken as at least 86 μV/K and at most 500. Any that it changes by over 5%, or doesn't give, is null, as is an axis's coefficient wherever its conductivity is. So is any mass or power factor that rests on one, or itself changes by over 10%, or whose best doping isn't settled.", "The undoped values hang on the gap, and the coefficient above all on the assumption that electrons and holes have the same relaxation time. At 600 and 900 K they hold only for a perfect crystal, since a real one's defects can outnumber so few carriers. At 300 K so few carriers cross the gap that they aren't given."]}, "run_times": {"this_property": ["r²SCAN single point, 2 runs (20 atoms): 18 s (3×3×3 k-mesh) and 34 s (72 k-points) on 4 vCPUs (AMD EPYC).", "r²SCAN single point with band energies (20 atoms, 3×3×3 k-mesh, bands at 42 k-points): 20 s on 16 vCPUs (AMD EPYC).", "r²SCAN single point with band energies (20 atoms, 3×3×3 k-mesh, bands at 4 k-points): 20 s on 4 vCPUs (AMD EPYC).", "r²SCAN+SOC single point with band energies, 4 runs (20 atoms, 3×3×3 k-mesh): from 12 s (bands at 4 k-points) to 87 s (bands at 52 k-points) on 16 vCPUs, summing to 3.5 min.", "r²SCAN+SOC single point with band energies (20 atoms, 3×3×3 k-mesh, bands at 162 k-points): 17 min on 16 vCPUs (Intel Xeon).", "BoltzTraP2, band interpolation and Boltzmann transport, 3 runs (20 atoms, 18 bands): from 11 s to 17 s (both of those: 237 irreducible k-points) on 4 vCPUs (AMD EPYC), summing to 44 s.", "BoltzTraP2, band interpolation and search for valleys (20 atoms, 18 bands, 81 irreducible k-points): 6 s on 4 vCPUs (Intel Xeon).", "Together these used 5.7 vCPU-hours."]}}